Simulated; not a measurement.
{"formula": "Cs2Sn2ICl5", "space_group": "Amm2", "property": "band gap", "method": {"name": "HSE06, without phonons or spin–orbit coupling, but for the values that name the coupling", "program": "dft", "known_error": "In our tests on 31 oxides and halides of Zn, Cd, Ga, In, Ge, Sn or Sb, HSE06's gap was nearly always narrower than the measured one, by 0.55 eV on average."}, "notes": ["The change that spin–orbit coupling makes to the gap is from HSE06 made self-consistent with it.", "If this is a halide perovskite, its gap with the coupling is far too narrow: in our tests by 0.5 eV with germanium, and in static cubic cells by 1.1 to 2.1 with tin and 1.5 with lead.", "Coordinates of k are in the reciprocal axes of the conventional cell."], "caution": "The crystal's structure or ground state is in some doubt; see the notes after the results.", "structure": {"cell": {"a": 5.549, "b": 11.735, "c": 11.133}, "sites": [["Cs", "2a", 0, 0, 0], ["Cs", "2a", 0, 0, 0.4667], ["Sn", "4e", 0.5, 0.2343, 0.2276], ["I", "2b", 0.5, 0, 0.7562], ["Cl", "2b", 0.5, 0, 0.1979], ["Cl", "4d", 0, 0.2215, 0.2301], ["Cl", "4e", 0.5, 0.2054, 0.4564]], "relaxed_in": "r²SCAN+rVV10", "starting_structure": "a calculated one, made by putting other elements into a structure from the Materials Project or the Crystallography Open Database and relaxing it with the learned potential PET-OMat"}, "values": {"band_gap_eV": 1.55, "gap_type": "direct", "valence_top_at": "zone-boundary point k = (0.5, 0, 0)", "conduction_bottom_at": "zone-boundary point k = (0.5, 0, 0)", "least_direct_gap_eV": 1.55, "band_gap_with_spin_orbit_eV": 1.35, "gap_type_with_spin_orbit": "indirect, but nearly direct", "least_direct_gap_with_spin_orbit_eV": 1.38}, "ground_state": {"method": "r²SCAN+rVV10", "program": "dft", "energy_above_hull_meV_per_atom": 31, "band_gap_eV": 1.22, "band_gap_with_spin_orbit_eV": 1.04, "magnetic_order": "none"}, "notes_on_the_results": {"notes": ["The remaining notes are on the crystal's structure and ground state.", "The crystal's relaxation moved far from the starting structure."]}, "run_times": {"this_property": ["HSE06 single point with band energies, 2 runs (10 atoms): 17 s (54 k-points, bands at 3 k-points) and 17 s (12 k-points, bands at 2 k-points) on 16 vCPUs.", "HSE06+SOC single point with band energies (10 atoms, 12 k-points, bands at 2 k-points): 49 s on 16 vCPUs (AMD EPYC).", "Together these used 22 vCPU-minutes."]}}